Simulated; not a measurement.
{"formula": "Cu2Ag3Zn7", "space_group": "P2/m", "property": "orbital make-up of the electronic states", "method": {"name": "r²SCAN, with Löwdin's projections of the states", "program": "our DFT code", "known_error": "In our tests on 61 crystals, our DFT code and VASP agreed within 0.05 eV on a centre and 1 point on a share nine times in ten, but another choice of orbitals often changes a share by 10 to 60% of itself, and typically moves a centre by 0.1 eV, or by 0.3 for an early metal's d and 0.7 for a metal's p."}, "notes": ["Our DFT code projects the states on free atoms' orbitals, made orthogonal by Löwdin's method, and our own script averages over energy, so counts and shares are approximate.", "A shell's centre is the mean energy of the middle 80% of its filled states, over all its element's atoms, and its marks are the means around their 10% and 90% points. Its count includes its share of the bonds, so a formally empty shell has one too.", "In our tests against measurement (in arXiv:1505.05245 and arXiv:2007.11150), r²SCAN put the d states of Zn and Cd 1.6 to 3.2 eV too high.", "Energies are from the Fermi level, and states are counted down to −12 eV, or −17 for Zn 3d. A shell may have gaps between its marks, so its centre is a mean and needn't be a level. Weight in a distant band can pull a mark far out, and the centre too.", "Densities of states are of both spins, and are converged to about 5%, except beside narrow peaks and in dips. Those at the Fermi level are averaged over about 0.1 eV, so beside a steep edge they take in its tail."], "caution": "Some of these results are doubtful; see the notes after them.", "structure": {"cell": {"a": 4.361, "b": 2.752, "c": 14.814, "beta": 92.27}, "sites": [["Cu", "2m", 0.2161, 0, 0.2922], ["Ag", "1a", 0, 0, 0], ["Ag", "2n", 0.2696, 0.5, 0.6247], ["Zn", "1e", 0.5, 0.5, 0], ["Zn", "2m", 0.2433, 0, 0.455], ["Zn", "2m", 0.2996, 0, 0.7956], ["Zn", "2n", 0.1897, 0.5, 0.1515]], "relaxed_in": "r²SCAN", "starting_structure": "a calculated one from the Alexandria database"}, "values": {"filled_shells": {"Cu 3d": {"electrons_per_atom": 9.8, "centre_eV": -3.12, "lower_mark_eV": -4.2, "upper_mark_eV": -2.4}, "Ag 4d": {"electrons_per_atom": 9.9, "centre_eV": -5.38, "lower_mark_eV": -6.9, "upper_mark_eV": -4.0}, "Zn 3d": {"electrons_per_atom": 10.0, "centre_eV": -7.79, "lower_mark_eV": -8.3, "upper_mark_eV": -7.1}}, "states_at_the_fermi_level_per_eV_per_atom": 0.21, "mean_states_per_eV_per_atom_in_ranges_from_the_fermi_level": {"−1.5 to 0 eV": 0.28, "−0.3 to 0 eV": 0.23, "0 to 0.3 eV": 0.21, "0 to 1.5 eV": 0.23}, "shares_at_the_fermi_level_percent": {"Cu 3d": 4, "Ag 4d": 4, "Zn 3d": 1, "the rest": 91}, "states_at_the_fermi_level_per_eV_per_atom_of_its_element": {"Cu 3d": 0.055, "Ag 4d": 0.032, "Zn 3d": 0.004}}, "ground_state": {"method": "r²SCAN", "program": "our DFT code", "energy_above_hull_meV_per_atom": 96, "magnetic_order": "none"}, "notes_on_the_results": {"notes": ["Within 1.5 eV of the Fermi level the density of states, per eV and atom and averaged over about 0.1 eV, is highest (0.33) at −0.90 eV. Within 1.5 eV of the Fermi level it is lowest (0.19) at +0.45 eV.", "The rest of the states lies in shells that aren't named, such as most elements' outer s, or in no orbital, as between the atoms. At the Fermi level it is so large that the named shells are a poor description. Most metals' empty p shells aren't projected on, so their neighbours' counts and shares take in part of that weight."]}, "run_times": {"this_property": ["Our DFT code, r²SCAN single point with density of states (12 atoms, 312 k-points, 1,800-point k-mesh for the density of states): 79 s on 16 vCPUs (Intel Xeon)."]}}